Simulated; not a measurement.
{"formula": "VCoNiIr", "space_group": "Pmmm", "property": "relaxed structure and formation energy", "method": {"name": "r²SCAN", "program": "dft", "known_error": "On magnetic metals in our tests, it missed measured formation enthalpies by 0.08 eV per atom and volumes by 2% on average. Its competing phases and elements may have used any of our builds. Put on one zero, their energies agreed within 0.13 meV per atom in nine of ten, but about one magnetic run in fifty ended in another state."}, "notes": ["A learned potential took the relaxation's first steps, and DFT finished it. No distortion of lower symmetry was looked for, except any that an order of spins or orbitals brings, so the crystal may be unstable against one.", "The values with spin–orbit coupling rest on a further run, with no atom moved and the spins started along c. All the others leave it out.", "The hull is built from a list of measured and predicted phases of these elements, in the same method. Most of those were relaxed by a learned potential and then loosely by DFT, which in a few left the potential's cell as it was.", "In our tests the cohesive energies of 22 transition metals missed by 0.4 eV per atom on average, and a compound carries its elements' errors in proportion.", "The states at the Fermi level are averaged over about 0.1 eV.", "Our list of phases has no other structure of this formula, so none was compared.", "r²SCAN puts the magnetic metals Cr, Fe and Co too low in energy beside many of their compounds, so one that has been made can seem unstable, most of all where that element is among its competing phases. In our tests, the formation energies of CoSb, Co₂P, Zr₂Co, HfCo₂, FeGe, FeSi and Cr₃Si lay about 0.1 to 0.2 eV per atom above measured ones, but those of Pt's alloys with Cr or Fe (CrPt₃, FePt, FePt₃ and Fe₃Pt) lay about as far below.", "r²SCAN can give a metal moments that are too large, or that the real one lacks, and can choose the wrong order."], "values": {"formation_energy_eV_per_atom": -0.3, "energy_above_hull_meV_per_atom": 21, "cohesive_energy_eV_per_atom": 5.59, "band_gap_eV": 0.0, "states_at_fermi_level_per_eV_per_atom": 0.46, "unenhanced_sommerfeld_coefficient_mJ_per_K2_per_mol_of_atoms": 1.08, "density_g_per_cm3": 12.45, "volume_Å3_per_atom": 12.03, "magnetic_order": "ferrimagnetic", "kind_of_order_is_decided_in_this_method": true, "net_moment_μB_per_formula_unit": 0.85, "formation_energy_with_spin_orbit_eV_per_atom": -0.3, "band_gap_with_spin_orbit_eV": 0.0, "states_at_fermi_level_with_spin_orbit_per_eV_per_atom": 0.46, "dimensions_of_bonding": 3, "is_polar": false, "nearest_neighbours_Å": {"Co–Ni": 2.56, "V–Ir": 2.56}, "neighbours": {"V": "4 Ir at 2.56 Å, 4 Co at 2.57 Å and 4 Ni at 2.59 Å [cuboctahedron]", "Co": "4 Ni at 2.56 Å, 4 V at 2.57 Å and 4 Ir at 2.59 Å [cuboctahedron]", "Ni": "4 Co at 2.56 Å, 4 Ir at 2.57 Å and 4 V at 2.59 Å [cuboctahedron]", "Ir": "4 V at 2.56 Å, 4 Ni at 2.57 Å and 4 Co at 2.59 Å [cuboctahedron]"}, "shortest_distances_of_other_pairs_Å": {"V–V": 3.6, "Co–Co": 3.6, "Ni–Ni": 3.6, "Ir–Ir": 3.6}, "lowest_mixture_of_other_formulas": [{"formula": "Co3Ni", "space_group": "P6_3/mmc", "share_of_atoms": 0.333, "formation_energy_eV_per_atom": -0.021, "structure_is_from": "the Materials Project"}, {"formula": "VIr", "space_group": "Cmmm", "share_of_atoms": 0.333, "formation_energy_eV_per_atom": -0.605, "structure_is_from": "the Materials Project"}, {"formula": "VNi3", "space_group": "I4/mmm", "share_of_atoms": 0.222, "formation_energy_eV_per_atom": -0.223, "structure_is_from": "the Materials Project"}, {"formula": "VIr3", "space_group": "P6_3/mmc", "share_of_atoms": 0.111, "formation_energy_eV_per_atom": -0.554, "structure_is_from": "the Materials Project"}], "energy_above_that_mixture_meV_per_atom": 21}, "structure": {"cell": {"a": 3.599, "b": 3.636, "c": 3.678}, "sites": [["V", "1a", 0, 0, 0], ["Co", "1d", 0.5, 0, 0.5], ["Ni", "1g", 0, 0.5, 0.5], ["Ir", "1f", 0.5, 0.5, 0]], "relaxed_in": "r²SCAN", "before_relaxation": {"source": "a calculated one from the Alexandria database", "space_group": "Pmmm", "cell": {"a": 3.597, "b": 3.673, "c": 3.701}, "sites": [["V", "1a", 0, 0, 0], ["Co", "1d", 0.5, 0, 0.5], ["Ni", "1g", 0, 0.5, 0.5], ["Ir", "1f", 0.5, 0.5, 0]]}}, "notes_on_the_results": {"notes": ["The formation energy is relative to bcc V, ferromagnetic fcc Co (lower in r²SCAN than its usual form), ferromagnetic fcc Ni and fcc Ir.", "The VIr₃ in the mixture lies 19 meV per atom below a measured form, which is in space group Pm-3m (COD 1538096)."]}, "run_times": {"relaxation_and_ground_state": ["The learned potential PET-OMat, first guess at the structure, which DFT may not use (4 atoms): 9 s on 4 vCPUs (AMD EPYC).", "r²SCAN single point (4 atoms, 200 k-points, spin-polarised): 15 s on 4 vCPUs (AMD EPYC).", "r²SCAN relaxation, 4 runs (spin-polarised): from 12 s (4 atoms, 784 k-points, 5 steps) to 29 s (4 atoms, 4,394 k-points, 5 steps) on 16 vCPUs, summing to 77 s.", "r²SCAN single point, 12 runs (light settings): from 7 s (4 atoms, 896 k-points) to 27 s (8 atoms, 448 k-points, spin-polarised) on 4 vCPUs (AMD EPYC), summing to 3.2 min.", "r²SCAN single point, 3 runs (8 atoms, spin-polarised): from 9 s (448 k-points, light settings) to 18 s (8×8×8 k-mesh, light settings) on 16 vCPUs (AMD EPYC), summing to 44 s.", "r²SCAN single point with band energies (4 atoms, 4,394 k-points, bands at 667 k-points, spin-polarised): 27 s on 16 vCPUs (AMD EPYC).", "r²SCAN single point with density of states (4 atoms, 2,662 k-points, spin-polarised): 12 s on 16 vCPUs (AMD EPYC).", "r²SCAN+SOC single point with density of states (4 atoms, 2,662 k-points): 41 s on 16 vCPUs (AMD EPYC).", "Together these used 68 vCPU-minutes."]}}